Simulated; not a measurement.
{"series": "Wet etching of Ge(GeH₃)F₂–GeH₃, with 3 further water molecules", "what_changes": "the etchant", "about": "These values are gathered from the members' own records, and the series may have further members that aren't given here. A pair of members is compared in the methods that have both. The methods disagree on it if two put it in opposite orders, each by more than any stated margin, and it's otherwise too close to tell if one is within that margin. Signs are counted likewise. A percentage is null where the mean size is within the margin. Agreement between methods doesn't show that they're right.", "quantities": [{"quantity": "the free-energy barrier at 25 °C, in kJ/mol, as the largest rise from the separate reactants, their complex or an intermediate", "methods_and_checks": ["Each cluster is a free molecule, whose name gives the bond that breaks after a dash, or as atoms 1 and 2 of its SMILES, and one step's rate isn't a film's etch rate. The functionals' values are def2-TZVPD single points by PySCF 2.15.1, in SMD water unless another continuum is named, on B3LYP-D4's structures, which a learned potential proposed, and with B3LYP-D4's vibrations. Any CCSD(T) is Psi4 1.11's DLPNO, with MP2's correction to the basis limit and ωB97M-V's solvation. The separate reactants are the cluster alone, and the etchant with its waters, each at 1 mol/L but for water, which is pure. Every method's barrier is along the path whose top is the lowest found by ωB97M-V, though it may start from a minimum beside that path, and every method's highest free energy is on that same path, which needn't be the lowest by the other methods. These calculations missed their check against measurements. ωB97M-V's barriers are 13 kJ/mol (17%) off on average for molecules in water, and order 49 of 53 clearly different pairs rightly, but its differences are about as far off as the measured ones are large. Against films' etch rates it's 27 kJ/mol (30%) off for Si, Ge and their compounds, and 44 (54%) too low for metals' oxides. It orders only 24 of 35 clear pairs of films rightly, and wrongly makes nitride faster than silica in dilute HF, and Ge slower than Si in H₂O₂.", {"for": ["OH⁻"], "about": "Water's own path also runs in such a bath, so a barrier above water's doesn't mean that this etchant slows the step."}, {"for": ["H₂O₂, as an oxidant", "HO₂⁻, as an oxidant", "peracetic acid, as an oxidant"], "about": "In our oxidations by peroxides, ωB97M-V is on average 14 kJ/mol (about 12% of the barrier) above CCSD(T) at 100 highest saddles whose O–O is over 1.7 Å, by up to 49, but on average level with it at 292 shorter ones. So a barrier with a long O–O is probably too high, and its choice between two mechanisms with unlike O–O lengths is unreliable."}, {"for": ["H₂O₂, as an oxidant", "HO₂⁻, as an oxidant", "peracetic acid, as an oxidant"], "about": "The products' complex is the lowest oxidised form that was found, which may lie further steps beyond the last saddle."}], "members": [{"member": "water", "note": "Direct.", "ωB97M-V": 143.7, "PBE0-D3(BJ)": 140.4, "r²SCAN-D4": 133.4, "LC-ωPBE-D3(BJ)": 158.7, "ωB97M-V in C-PCM": 152.3}, {"member": "OH⁻", "note": "Associative.", "ωB97M-V": 106.0, "PBE0-D3(BJ)": 96.5, "r²SCAN-D4": 94.8, "LC-ωPBE-D3(BJ)": 112.3, "ωB97M-V in C-PCM": 97.3}, {"member": "HF", "note": "Direct. Its record lists a doubt.", "ωB97M-V": 145.6, "PBE0-D3(BJ)": 149.5, "r²SCAN-D4": 140.2, "LC-ωPBE-D3(BJ)": 162.7, "ωB97M-V in C-PCM": 167.3}, {"member": "F⁻", "note": "Associative. Its record lists a doubt.", "ωB97M-V": 124.6, "PBE0-D3(BJ)": 132.5, "r²SCAN-D4": 117.2, "LC-ωPBE-D3(BJ)": 148.3, "ωB97M-V in C-PCM": 110.6}, {"member": "HF₂⁻", "note": "Associative. Its record lists a doubt.", "ωB97M-V": 137.6, "PBE0-D3(BJ)": 145.4, "r²SCAN-D4": 132.0, "LC-ωPBE-D3(BJ)": 161.4, "ωB97M-V in C-PCM": 126.1}, {"member": "H₂O₂, as an oxidant", "note": "Oxidation in several steps.", "ωB97M-V": 118.7, "PBE0-D3(BJ)": 106.3, "r²SCAN-D4": 69.1, "LC-ωPBE-D3(BJ)": 140.5, "ωB97M-V in C-PCM": 121.9}, {"member": "HO₂⁻, as an oxidant", "note": "Oxidation in several steps.", "ωB97M-V": 87.3, "PBE0-D3(BJ)": 66.3, "r²SCAN-D4": 49.0, "LC-ωPBE-D3(BJ)": 109.9, "ωB97M-V in C-PCM": 97.2}, {"member": "peracetic acid, as an oxidant", "note": "Oxidation in several steps.", "ωB97M-V": 112.6, "PBE0-D3(BJ)": 96.1, "r²SCAN-D4": 57.0, "LC-ωPBE-D3(BJ)": 131.9, "ωB97M-V in C-PCM": 122.4}], "agreement": {"margin": 4.0, "all methods": {"on_each_member's_sign": {"agree": 8, "disagree": 0}, "on_each_pair's_order": {"agree": 18, "disagree": 5, "too_close_to_tell": 5}}, "PBE0-D3(BJ) against ωB97M-V": {"on_each_member's_sign": {"agree": 8, "disagree": 0}, "on_each_pair's_order": {"agree": 25, "disagree": 1, "too_close_to_tell": 2}, "mean_difference": -5.39, "mean_absolute_difference_as_percent_of_the_mean_size": 8.4, "mean_absolute_difference_in_changes_between_members_as_percent_of_their_mean_size": 55.9}, "r²SCAN-D4 against ωB97M-V": {"on_each_member's_sign": {"agree": 8, "disagree": 0}, "on_each_pair's_order": {"agree": 24, "disagree": 2, "too_close_to_tell": 2}, "mean_difference": -22.9, "mean_absolute_difference_as_percent_of_the_mean_size": 18.8, "mean_absolute_difference_in_changes_between_members_as_percent_of_their_mean_size": 98.2}, "LC-ωPBE-D3(BJ) against ωB97M-V": {"on_each_member's_sign": {"agree": 8, "disagree": 0}, "on_each_pair's_order": {"agree": 24, "disagree": 0, "too_close_to_tell": 4}, "mean_difference": 18.7, "mean_absolute_difference_as_percent_of_the_mean_size": 15.3, "mean_absolute_difference_in_changes_between_members_as_percent_of_their_mean_size": 27.3}, "ωB97M-V in C-PCM against ωB97M-V": {"on_each_member's_sign": {"agree": 8, "disagree": 0}, "on_each_pair's_order": {"agree": 22, "disagree": 2, "too_close_to_tell": 4}, "mean_difference": 2.38, "mean_absolute_difference_as_percent_of_the_mean_size": 9.0, "mean_absolute_difference_in_changes_between_members_as_percent_of_their_mean_size": 61.7}}}, {"quantity": "the path's highest free energy above the separate reactants at 25 °C, in kJ/mol", "methods_and_checks": ["Each cluster is a free molecule, whose name gives the bond that breaks after a dash, or as atoms 1 and 2 of its SMILES, and one step's rate isn't a film's etch rate. The functionals' values are def2-TZVPD single points by PySCF 2.15.1, in SMD water unless another continuum is named, on B3LYP-D4's structures, which a learned potential proposed, and with B3LYP-D4's vibrations. Any CCSD(T) is Psi4 1.11's DLPNO, with MP2's correction to the basis limit and ωB97M-V's solvation. The separate reactants are the cluster alone, and the etchant with its waters, each at 1 mol/L but for water, which is pure. Every method's barrier is along the path whose top is the lowest found by ωB97M-V, though it may start from a minimum beside that path, and every method's highest free energy is on that same path, which needn't be the lowest by the other methods. These calculations missed their check against measurements. ωB97M-V's barriers are 13 kJ/mol (17%) off on average for molecules in water, and order 49 of 53 clearly different pairs rightly, but its differences are about as far off as the measured ones are large. Against films' etch rates it's 27 kJ/mol (30%) off for Si, Ge and their compounds, and 44 (54%) too low for metals' oxides. It orders only 24 of 35 clear pairs of films rightly, and wrongly makes nitride faster than silica in dilute HF, and Ge slower than Si in H₂O₂.", {"for": ["OH⁻"], "about": "Water's own path also runs in such a bath, so a barrier above water's doesn't mean that this etchant slows the step."}, {"for": ["H₂O₂, as an oxidant", "HO₂⁻, as an oxidant", "peracetic acid, as an oxidant"], "about": "In our oxidations by peroxides, ωB97M-V is on average 14 kJ/mol (about 12% of the barrier) above CCSD(T) at 100 highest saddles whose O–O is over 1.7 Å, by up to 49, but on average level with it at 292 shorter ones. So a barrier with a long O–O is probably too high, and its choice between two mechanisms with unlike O–O lengths is unreliable."}, {"for": ["H₂O₂, as an oxidant", "HO₂⁻, as an oxidant", "peracetic acid, as an oxidant"], "about": "The products' complex is the lowest oxidised form that was found, which may lie further steps beyond the last saddle."}], "members": [{"member": "water", "ωB97M-V": 143.7, "PBE0-D3(BJ)": 140.4, "r²SCAN-D4": 133.4, "LC-ωPBE-D3(BJ)": 158.7, "ωB97M-V in C-PCM": 152.3}, {"member": "OH⁻", "ωB97M-V": 64.1, "PBE0-D3(BJ)": 63.4, "r²SCAN-D4": 53.8, "LC-ωPBE-D3(BJ)": 74.4, "ωB97M-V in C-PCM": 49.1}, {"member": "HF", "ωB97M-V": 145.6, "PBE0-D3(BJ)": 149.5, "r²SCAN-D4": 140.2, "LC-ωPBE-D3(BJ)": 162.7, "ωB97M-V in C-PCM": 167.3}, {"member": "F⁻", "ωB97M-V": 124.6, "PBE0-D3(BJ)": 132.5, "r²SCAN-D4": 117.2, "LC-ωPBE-D3(BJ)": 148.3, "ωB97M-V in C-PCM": 110.6}, {"member": "HF₂⁻", "ωB97M-V": 137.6, "PBE0-D3(BJ)": 145.4, "r²SCAN-D4": 132.0, "LC-ωPBE-D3(BJ)": 161.4, "ωB97M-V in C-PCM": 126.1}, {"member": "H₂O₂, as an oxidant", "ωB97M-V": 118.7, "PBE0-D3(BJ)": 106.3, "r²SCAN-D4": 69.1, "LC-ωPBE-D3(BJ)": 140.5, "ωB97M-V in C-PCM": 121.9}, {"member": "HO₂⁻, as an oxidant", "ωB97M-V": 70.2, "PBE0-D3(BJ)": 53.0, "r²SCAN-D4": 28.5, "LC-ωPBE-D3(BJ)": 96.6, "ωB97M-V in C-PCM": 58.1}, {"member": "peracetic acid, as an oxidant", "ωB97M-V": 112.6, "PBE0-D3(BJ)": 96.1, "r²SCAN-D4": 57.0, "LC-ωPBE-D3(BJ)": 131.9, "ωB97M-V in C-PCM": 122.4}], "agreement": {"margin": 4.0, "all methods": {"on_each_member's_sign": {"agree": 8, "disagree": 0}, "on_each_pair's_order": {"agree": 19, "disagree": 4, "too_close_to_tell": 5}}, "PBE0-D3(BJ) against ωB97M-V": {"on_each_member's_sign": {"agree": 8, "disagree": 0}, "on_each_pair's_order": {"agree": 25, "disagree": 2, "too_close_to_tell": 1}, "mean_difference": -3.81, "mean_absolute_difference_as_percent_of_the_mean_size": 7.6, "mean_absolute_difference_in_changes_between_members_as_percent_of_their_mean_size": 34.2}, "r²SCAN-D4 against ωB97M-V": {"on_each_member's_sign": {"agree": 8, "disagree": 0}, "on_each_pair's_order": {"agree": 24, "disagree": 1, "too_close_to_tell": 3}, "mean_difference": -23.2, "mean_absolute_difference_as_percent_of_the_mean_size": 20.3, "mean_absolute_difference_in_changes_between_members_as_percent_of_their_mean_size": 66.2}, "LC-ωPBE-D3(BJ) against ωB97M-V": {"on_each_member's_sign": {"agree": 8, "disagree": 0}, "on_each_pair's_order": {"agree": 25, "disagree": 0, "too_close_to_tell": 3}, "mean_difference": 19.7, "mean_absolute_difference_as_percent_of_the_mean_size": 17.2, "mean_absolute_difference_in_changes_between_members_as_percent_of_their_mean_size": 17.6}, "ωB97M-V in C-PCM against ωB97M-V": {"on_each_member's_sign": {"agree": 8, "disagree": 0}, "on_each_pair's_order": {"agree": 23, "disagree": 2, "too_close_to_tell": 3}, "mean_difference": -1.16, "mean_absolute_difference_as_percent_of_the_mean_size": 10.5, "mean_absolute_difference_in_changes_between_members_as_percent_of_their_mean_size": 44.4}}}, {"quantity": "the free energy of the whole reaction with the neutral reagent, between separate molecules with no explicit water at 25 °C, in kJ/mol", "methods_and_checks": ["Each cluster is a free molecule, whose name gives the bond that breaks after a dash, or as atoms 1 and 2 of its SMILES, and one step's rate isn't a film's etch rate. The functionals' values are def2-TZVPD single points by PySCF 2.15.1, in SMD water unless another continuum is named, on B3LYP-D4's structures, which a learned potential proposed, and with B3LYP-D4's vibrations. Any CCSD(T) is Psi4 1.11's DLPNO, with MP2's correction to the basis limit and ωB97M-V's solvation. The separate reactants are the cluster alone, and the etchant with its waters, each at 1 mol/L but for water, which is pure.", "Against eight measured equilibria, ωB97M-V's net reactions are 28 kJ/mol (109%) too favourable for the four in which HF replaces a borate's OH, and 6 (47%) off on average for the rest.", {"for": ["HF"], "about": "Against the NBS tables (Wagman et al., J. Phys. Chem. Ref. Data 11, Suppl. 2, 1982), ωB97M-V in SMD hydrates a lone HF 14 kJ/mol (43%) too weakly, and a water 4 kJ/mol (16%) too strongly, which by itself makes the side with HF too high."}], "members": [{"member": "water", "ωB97M-V": -24.4, "PBE0-D3(BJ)": -12.7, "r²SCAN-D4": -24.2, "LC-ωPBE-D3(BJ)": -21.0, "CCSD(T)": -20.1, "ωB97M-V in C-PCM": -26.5}, {"member": "HF", "ωB97M-V": -44.2, "PBE0-D3(BJ)": -29.9, "r²SCAN-D4": -44.1, "LC-ωPBE-D3(BJ)": -38.8, "CCSD(T)": -35.2, "ωB97M-V in C-PCM": -40.9}, {"member": "H₂O₂, as an oxidant", "ωB97M-V": -375.6, "PBE0-D3(BJ)": -359.0, "r²SCAN-D4": -369.3, "LC-ωPBE-D3(BJ)": -375.0, "CCSD(T)": -383.1, "ωB97M-V in C-PCM": -371.4}, {"member": "peracetic acid, as an oxidant", "ωB97M-V": -379.0, "PBE0-D3(BJ)": -360.0, "r²SCAN-D4": -363.2, "LC-ωPBE-D3(BJ)": -379.4, "CCSD(T)": -383.7, "ωB97M-V in C-PCM": -372.8}], "agreement": {"margin": 4.0, "all methods": {"on_each_member's_sign": {"agree": 4, "disagree": 0}, "on_each_pair's_order": {"agree": 5, "disagree": 1}}, "PBE0-D3(BJ) against ωB97M-V": {"on_each_member's_sign": {"agree": 4, "disagree": 0}, "on_each_pair's_order": {"agree": 5, "disagree": 0, "too_close_to_tell": 1}, "mean_difference": 15.4, "mean_absolute_difference_as_percent_of_the_mean_size": 7.5, "mean_absolute_difference_in_changes_between_members_as_percent_of_their_mean_size": 1.7}, "r²SCAN-D4 against ωB97M-V": {"on_each_member's_sign": {"agree": 4, "disagree": 0}, "on_each_pair's_order": {"agree": 5, "disagree": 0, "too_close_to_tell": 1}, "mean_difference": 5.6, "mean_absolute_difference_as_percent_of_the_mean_size": 2.7, "mean_absolute_difference_in_changes_between_members_as_percent_of_their_mean_size": 3.8}, "LC-ωPBE-D3(BJ) against ωB97M-V": {"on_each_member's_sign": {"agree": 4, "disagree": 0}, "on_each_pair's_order": {"agree": 5, "disagree": 0, "too_close_to_tell": 1}, "mean_difference": 2.25, "mean_absolute_difference_as_percent_of_the_mean_size": 1.2, "mean_absolute_difference_in_changes_between_members_as_percent_of_their_mean_size": 1.4}, "CCSD(T) against ωB97M-V": {"on_each_member's_sign": {"agree": 4, "disagree": 0}, "on_each_pair's_order": {"agree": 5, "disagree": 0, "too_close_to_tell": 1}, "mean_difference": 0.275, "mean_absolute_difference_as_percent_of_the_mean_size": 3.1, "mean_absolute_difference_in_changes_between_members_as_percent_of_their_mean_size": 4.2}, "ωB97M-V in C-PCM against ωB97M-V": {"on_each_member's_sign": {"agree": 4, "disagree": 0}, "on_each_pair's_order": {"agree": 5, "disagree": 0, "too_close_to_tell": 1}, "mean_difference": 2.9, "mean_absolute_difference_as_percent_of_the_mean_size": 1.9, "mean_absolute_difference_in_changes_between_members_as_percent_of_their_mean_size": 1.8}}}]}